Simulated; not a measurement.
{"title": "Br• breaking the Si–Si back bond of (*Si)₂(*SiBr)SiBr, on Si(100)-(2×1), with one Br on each dimer atom", "sort": "a radical's attack on a back bond", "process": "chemical etching, by neutral molecules or atoms in a vacuum, with no ions, light or solvent", "equation": "(*Si)₂(*SiBr)SiBr + Br(g) → (*Si)(*SiBr)SiBr₂ + *Si•", "notation": "A star marks an atom that is bound to the rest of the solid, a dot a dangling bond, and (g) one molecule or atom in the gas.", "surface": "Si(100)-(2×1), with one Br on each dimer atom.", "molecules": ["Br, bromine atom"], "series": [{"series": "A radical breaks one of a surface atom's bonds (the surface: Si(100)-(2×1), with one Br on each dimer atom; the site: 1; the bond: to *Si (a back bond); the atom's end groups: Br; the atom's bonds to the solid: 3; the atom that the radical attacks: the reacting one)", "what_changes": "the etchant", "here": "Br"}, {"series": "A radical breaks one of a surface atom's bonds (the etchant: Br; the surface: Si(100)-(2×1), with one Br on each dimer atom; the site: 1; the atom's end groups: Br; the atom's bonds to the solid: 3; the atom that the radical attacks: the reacting one; the kind of bond: one to the solid)", "what_changes": "the bond", "here": "to *Si (a back bond)"}, {"series": "A radical breaks one of a surface atom's bonds (the etchant: Br; the atom's end groups: Br; the atom's bonds to the solid: 3; the atom that the radical attacks: the reacting one; the kind of bond: one to the solid)", "what_changes": "the surface and its site, and where an atom has unlike bonds the one that breaks", "here": "Si(100)-(2×1), with one Br on each dimer atom; site 1; (*Si)₂(*SiBr)SiBr; bond to *Si (a back bond)"}, {"series": "A radical breaks one of a surface atom's bonds (the etchant: Br; the surface: Si(100)-(2×1), with one Br on each dimer atom; the site: 1; the atom's end groups at first: Br; the atom that the radical attacks: the reacting one; the kind of bond: one to the solid; the earlier steps' gas: Br₂)", "what_changes": "the number of earlier steps on that atom, and where an atom has unlike bonds the one that breaks", "here": "0, (*Si)₂(*SiBr)SiBr, bond to *Si (a back bond)"}, {"series": "A radical breaks one of a surface atom's bonds (the etchant: X; the surface: Si(100)-(2×1), with one X on each dimer atom; the site: 1; the bond: to *Si (a back bond); the atom's end groups: X; the atom's bonds to the solid: 3; the atom that the radical attacks: the reacting one)", "what_changes": "the halogen X", "here": "Br"}], "method": {"slab": "The slab was cut from the bulk crystal, with 7 atomic layers and an H-capped back. The lowest 2 layers and their H are held. For this record DFT relaxed all but the 32 held atoms of the slab's 80 (Si₅₆H₁₆Br₈), in a periodic cell of 10.87 by 10.87 Å at 90° (1.18 nm²) that is 27.5 Å high.", "dft": "Plane-wave PAW DFT, with a cutoff of 510 eV (around which the plane waves fade out), a 2×2 mesh of k-points shifted from Γ by 0.5 and 0.5 of a step, Gaussian smearing of 0.01 eV and a dipole correction. Each gas is one molecule in a box, at the same cutoff. Structures were converged on r²SCAN+rVV10's own forces, to 0.03 eV/Å unless a doubt says otherwise, by our optimiser, in which a learned potential only chooses the next point. Each energy is then a single point with a search for lower electronic states, magnetic ones included. The values in HSE06-D3(BJ), rev-vdW-DF2 and RPBE are such single points on r²SCAN+rVV10's structures, and not those methods' own minima or saddles. RPBE has no dispersion term, so can put a state that dispersion binds, as it does a large adsorbed molecule, far too high.", "search": "Paths were searched with the potential PET-MAD (PET-MAD-S 1.6, learned from r²SCAN without spin), with D3(BJ) added. From 2 choices of reacting atoms it relaxed 100 poses with the bonds half made, tried to climb from 10 of them to saddles, and drove the bonds from 10 other starts, and found 10 paths, repeats included. 3 of the lowest paths were then tried in DFT. The record gives one that runs downhill from the gas if there is one, and otherwise the lowest, preferring those without side reactions. Each saddle has a negative curvature in DFT, and was followed down on both sides. A lower path, or another reaction altogether, may exist. Any barrier between the gas and the path's start wasn't searched for in DFT. Beside those counts, a second search from 26 new starts, with another learned potential, offered DFT two further paths. The path that is given came from it. Paths that begin after some other reaction were refused. The lowest product was also sought by a second search, from new starts. Products with no other broken bond were also sought from every side of the bond. In a further try DFT led the etchant to the bond along 5 open lines, which PET-MAD had helped to choose. On a line, one of the etchant's atoms was held near points 0.2 Å apart while the rest relaxed roughly, and was then let go. Saddles were sought freely from the humps of any line that ended as asked. Of 5 starts, 4 gave the step's new bonds with no other change, and 1 took the etchant to another atom or bond. On 3 lines of the former, the saddle that was found led elsewhere. DFT then repeated 3 refused starts, from this try or the earlier searches, with the same step at any atom that is equivalent by symmetry now counting. That gave no whole path that could be used.", "clusters": "A value “on a cluster” is the slab's in HSE06-D3(BJ), plus the named method's less HSE06-D3(BJ)'s on H15Br2Si9, which is cut from each structure around the reacting atoms, with H on its 15 cut bonds. A gas is its own cluster. Those runs are the DFT code's, all-electron and scalar-relativistic, with the functionals in x2c-TZVPPall with added diffuse functions, and with no counterpoise correction. Whatever the cluster leaves out, such as most of a molecule's binding by dispersion, stays the hybrid's.", "zero_point_terms": "They are harmonic, from the vibrations of 9 atoms at and around the reacting bonds, with all the others held.", "warnings": "The optimiser's points go through the program's interface for dynamics, which can warn of a trajectory's energy whenever the search jumps to an unrelated structure. A real change of electronic state at a given structure shows against its single point, and is then listed as a doubt."}, "known_errors": ["For five abstractions of H from silanes and germane by H or Br atoms in the gas, whose measured activation energies are 0.03 to 0.22 eV, r²SCAN+rVV10 and HSE06-D3(BJ) gave no barrier, and CCSD(T) on r²SCAN+rVV10's paths was 67% too low, so all missed our mark. The highest step of one atom's removal didn't predict the measured activation energies of eight whole etches of Si and SiO₂, and missed our mark. Three of those, all by halogens or their atoms, had a stage for which no path to a stable product was found, and the other five were off by 0.8 eV on average (about 80%).", "In a random 44 steps with a whole barrier, a harder search from another seed moved that by a mean 0.04 eV (3%), and lowered no highest saddle by over 0.05 eV, but in two it found only a barrier 0.3 or 0.5 eV (5 or 48%) higher. Of eight with a partial or stray path, it lowered one by 1.05 eV (75% of those barriers' mean). Of 11 with no barrier, it gave a saddle in one. ", "Energies are electronic ones, extrapolated to no smearing, with no zero-point, thermal or entropy terms and no spin–orbit coupling. They hold for this slab and coverage, and the slab's size wasn't varied for this case."], "reacting_bonds": {"mechanism_searched": "The radical binds to the reacting Si atom, and the bond parts. An attack on the bond's other atom is another step.", "site_and_mechanism": "directly", "bonds_to_form": ["Si49–Br81"], "bonds_to_break": ["Si49–Si41"]}, "outcome": "No stable product was found. The atoms had to be dragged into the product's bonding, and fell out of it when they were let go. Any saddle among the states only leads to an intermediate on the way.", "values": [{"quantity": "barrier", "definition": "The step has no stable product, and so no barrier.", "eV": null}, {"quantity": "adsorption energy", "definition": "The energy of the adsorbed complex less that of the reactants apart. It's negative where the gas binds, before it reacts. Only places near the reacting sites were searched.", "eV": {"r²SCAN+rVV10": -0.37, "HSE06-D3(BJ)": -0.3, "rev-vdW-DF2": -0.46, "RPBE": -0.12, "ωB97M-V on a cluster": -0.25}, "agreement": "The slab's 3 methods with dispersion agree on the sign, and span 0.16 eV, or 43% of r²SCAN+rVV10's value. RPBE, without dispersion, has the same sign as r²SCAN+rVV10.", "zero_point_term_to_add_eV": {"r²SCAN+rVV10": 0.01}}], "notes": ["No rate is given, since the barrier or the vibrations that were calculated don't support one.", "HSE06-D3(BJ)'s values, and those on a cluster that build on them, are less sure, since the program warned of the path's start (dispersion reference change).", "ωB97M-V on a cluster gave no energy for the path's start. A closed shell or a doublet on the cluster can't stand for the slab's spin."], "states": {"about": "All of these are r²SCAN+rVV10's, unless a key names another method. An atom's number is its place in the cell, and a bonded neighbour is any atom within about 1.3 times the sum of the covalent radii, which at a saddle can be a mere contact. Energies count from the surface before the step, with any arriving gas far away. An imaginary wavenumber is from DFT's curvature along a direction that the optimiser's model gave, so its size is a lower limit. Bader's charges are left out where their basins were doubtful, and on a slab with covalent bonds between like atoms, where their signs can mislead. Löwdin's are on another scale, and are too positive by the electrons that their orbitals miss, as their mean shows. Atoms' moments are Hirshfeld's. A slab's gap and edges are those of the whole thin slab at its k-points, surface states and underside included, so they aren't the material's own. Those points omit Γ, so they can overstate even the slab's gap, and serve only to compare states. The dipole is the whole cell's, and is positive where its positive end is on top.", "in_order": [{"state": "the surface before the step", "is": "a minimum", "lengths_Å": {"Si49–Si41": 2.35}, "bonded_neighbours_Å": {"Si41": "Si49 2.35, Si37 2.35, Si50 2.35, Si34 2.37", "Si49": "Br73 2.22, Si48 2.35, Si41 2.35, Si52 2.42"}, "loewdin_charges_e": {"Si41": 0.0, "Si49": 0.29, "mean of all atoms": 0.04}, "gap_eV": {"r²SCAN+rVV10": 1.48, "HSE06-D3(BJ)": 1.93}, "band_edges_from_the_vacuum_eV": {"r²SCAN+rVV10": {"highest_filled": -5.95, "lowest_empty": -4.47}, "HSE06-D3(BJ)": {"highest_filled": -6.26, "lowest_empty": -4.34}}, "dipole_e_Å": -0.51}, {"state": "the arriving gas", "is": "an atom of Br", "bonded_neighbours_Å": {"Br81": "none"}, "loewdin_charges_e": {"Br81": 0.01, "mean of all atoms": 0.01}, "moments_muB": {"molecule": 1.0, "Br81": 1.0}}, {"state": "the adsorbed complex", "is": "a minimum off the path, the lowest that was found with the gas whole, which may lie at another site", "energy_eV": -0.37, "lengths_Å": {"Br81–Br80": 3.01, "Br81–Br73": 3.61}, "bonded_neighbours_Å": {"Br73": "Si49 2.21", "Br80": "Si56 2.25", "Br81": "none"}, "loewdin_charges_e": {"Br73": -0.11, "Br80": -0.04, "Br81": -0.18, "mean of all atoms": 0.04}, "moments_muB": {"cell": 1.0, "Br81": 0.73, "Br80": 0.13}, "gap_eV": {"r²SCAN+rVV10": 0.18, "HSE06-D3(BJ)": 0.68}, "dipole_e_Å": -0.81}, {"state": "the path's start", "is": "a minimum", "energy_eV": -0.73, "lengths_Å": {"Si49–Br81": 3.39, "Si49–Si41": 2.38}, "bonded_neighbours_Å": {"Si41": "Br81 2.34, Si50 2.38, Si49 2.38, Si34 2.43, Si37 2.81", "Si49": "Br73 2.23, Si48 2.36, Si41 2.38, Si52 2.39", "Br81": "Si41 2.34"}, "loewdin_charges_e": {"Si41": 0.14, "Si49": 0.28, "Br81": -0.14, "mean of all atoms": 0.04}, "moments_muB": {"cell": 1.0, "Si37": 0.31, "Br81": 0.11}, "gap_eV": {"r²SCAN+rVV10": 0.41, "HSE06-D3(BJ)": 0.74}, "dipole_e_Å": -0.56, "other_bonds_since_the_reactants": "Si41–Br81 formed"}, {"state": "the saddle", "is": "a saddle", "energy_eV": -0.57, "lengths_Å": {"Si49–Br81": 2.53, "Si49–Si41": 2.56}, "angles_deg": {"Si41–Si49–Br81": 63}, "imaginary_wavenumber_per_cm": 17, "bonded_neighbours_Å": {"Si41": "Si50 2.36, Si34 2.39, Si37 2.39, Si49 2.56, Br81 2.65", "Si49": "Br73 2.26, Br81 2.53, Si48 2.37, Si52 2.45, Si41 2.56", "Br81": "Si49 2.53, Si41 2.65"}, "loewdin_charges_e": {"Si41": 0.09, "Si49": 0.36, "Br81": -0.12, "mean of all atoms": 0.04}, "moments_muB": {"cell": 1.0, "Br81": 0.23, "Si41": 0.17, "Si49": 0.12}, "gap_eV": {"r²SCAN+rVV10": 0.49, "HSE06-D3(BJ)": 0.86}, "dipole_e_Å": -0.52}, {"state": "intermediate 1", "is": "a minimum", "energy_eV": -0.57, "lengths_Å": {"Si49–Br81": 2.4, "Si49–Si41": 2.63}, "other_bonds_since_the_reactants": "Si41–Br81 formed"}, {"state": "the path's end", "is": "no minimum, but the point to which the atoms were dragged", "energy_eV": -0.53, "lengths_Å": {"Si49–Br81": 2.32, "Si49–Si41": 3.02}, "other_bonds_since_the_reactants": "Si41–Br81 formed"}]}, "structures": {"about": "Positions in Å of the reacting groups and the atoms that hold them, with the vacuum along +z. The minima and saddles are r²SCAN+rVV10's. The slab is periodic in its plane, so two bonded atoms may be printed a cell apart.", "the path's start": "Si34 2.73 8.15 12.49; Si37 5.44 5.43 12.26; Si41 3.97 6.90 14.16; Si48 1.44 4.01 13.72; Si49 3.27 4.78 15.00; Si50 6.09 7.61 15.00; Si52 5.00 3.14 14.90; Br73 2.77 4.89 17.17; Br81 2.83 8.04 15.86", "the saddle": "Si34 2.73 8.16 12.47; Si37 5.42 5.42 12.25; Si41 4.14 6.74 13.78; Si48 1.45 4.00 13.78; Si49 3.21 4.78 15.15; Si50 5.97 7.63 14.96; Si52 5.04 3.17 14.89; Br73 2.90 4.28 17.34; Br81 2.33 7.09 15.69"}, "run_times": ["search for the step's paths with the learned potential PET-MAD and D3(BJ) (81 atoms): 1,166 s on 16 vCPUs (Intel Xeon).", "starts for a second search with the learned potential PET-MAD and D3(BJ) (81 atoms): 120 s on 8 vCPUs (Intel Xeon).", "searches for saddles and their ends with a learned potential, and not DFT (81 atoms): 84 s on one shared H100.", "single points on a second search's paths with the learned potential PET-MAD and D3(BJ) (81 atoms): 49 s on 4 vCPUs (AMD EPYC).", "r²SCAN+rVV10 relaxation, with the learned potential PET-MAD choosing the steps, 7 runs (80 to 81 atoms): 24 to 983 s each on 16 vCPUs (AMD EPYC, Intel Xeon).", "r²SCAN+rVV10 single point, with a search for lower electronic states, 11 runs (80 to 81 atoms): 47 to 283 s each on 16 vCPUs (AMD EPYC, Intel Xeon).", "r²SCAN+rVV10 relaxation of a molecule in the DFT code, with the learned potential PET-MAD choosing the steps (1 atoms): 67 s on 8 vCPUs (AMD EPYC).", "r²SCAN+rVV10 single point of a molecule in the DFT code, with a search for lower electronic states (1 atoms): 63 s on 8 vCPUs (AMD EPYC).", "r²SCAN+rVV10 search for saddles and their ends in the DFT code, with the learned potential PET-MAD choosing the steps, 3 runs (81 atoms): 2,378 to 5,896 s each on 16 vCPUs (AMD EPYC, Intel Xeon).", "search for the lowest product with the learned potential PET-MAD and D3(BJ) (81 atoms): 138 s on 16 vCPUs (AMD EPYC).", "first guesses at the step's saddles with the learned potential PET-MAD and D3(BJ) (81 atoms): 154 s on 16 vCPUs (AMD EPYC).", "relaxations with a learned potential, and not DFT (81 atoms): 38 s on one shared H100.", "checks of the proposed structures with the learned potential PET-MAD and D3(BJ) (81 atoms): 15 s on 8 vCPUs (AMD EPYC).", "rev-vdW-DF2 single point of a molecule in the DFT code, with a search for lower electronic states (1 atoms): 55 s on 8 vCPUs (AMD EPYC).", "RPBE single point of a molecule in the DFT code, with a search for lower electronic states (1 atoms): 26 s on 8 vCPUs (AMD EPYC).", "HSE06-D3(BJ) single point of a molecule in the DFT code, with a search for lower electronic states (1 atoms): 24 s on 8 vCPUs (AMD EPYC).", "rev-vdW-DF2 single point, with a search for lower electronic states, 2 runs (80 to 81 atoms): 37 to 86 s each on 16 vCPUs (AMD EPYC).", "RPBE single point, with a search for lower electronic states, 2 runs (80 to 81 atoms): 33 to 74 s each on 16 vCPUs (AMD EPYC).", "HSE06-D3(BJ) single point, with a search for lower electronic states, 2 runs (80 to 81 atoms): 13 to 17 s each on one H200.", "rev-vdW-DF2 single points on 2 structures in the DFT code, with a search for lower electronic states (81 atoms): 371 s on 16 vCPUs (Intel Xeon).", "RPBE single points on 2 structures in the DFT code, with a search for lower electronic states (81 atoms): 119 s on 16 vCPUs (AMD EPYC).", "HSE06-D3(BJ) single points on 2 structures in the DFT code, with a search for lower electronic states (81 atoms): 38 s on one H200.", "r²SCAN+rVV10 force constants by finite differences in the DFT code (1 atoms): 67 s on 8 vCPUs (AMD EPYC).", "r²SCAN+rVV10 force constants by finite differences in the DFT code, 4 runs (80 to 81 atoms): 250 to 964 s each on 16 vCPUs (AMD EPYC).", "search for open lines to the bond with the learned potential PET-MAD and D3(BJ) (81 atoms): 536 s on 16 vCPUs (Intel Xeon).", "r²SCAN+rVV10 search for a direct attack in the DFT code, with the learned potential PET-MAD choosing the steps, 8 runs (81 atoms): 632 to 3,556 s each on 16 vCPUs (AMD EPYC, Intel Xeon).", "search for an intact product with the learned potential PET-MAD and D3(BJ) (81 atoms): 430 s on 16 vCPUs (AMD EPYC).", "single points of a molecule or a capped cluster in HSE06-D3(BJ), ωB97M-V, r²SCAN+rVV10, in a triple-zeta basis, in the DFT code, 4 runs (1 to 26 atoms): 3 to 408 s each on 8 vCPUs (AMD EPYC)."]}